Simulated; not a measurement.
{"formula": "Ca2Sn3O8", "space_group": "P6_3mc", "property": "shifts of the vibrations at Γ with pressure", "method": {"name": "harmonic modes at Γ, from force constants by perturbation theory in r²SCAN, in cells with 2% less and more volume, with the shape and atoms relaxed", "program": "The DFT code, with our own scripts for the modes and their slopes", "known_error": "In our tests on 14 insulators without moments, half of 62 measured slopes, all under 10 cm⁻¹ per GPa, were met within 0.4, and nine in ten within 1.1."}, "notes": ["A Grüneisen parameter is −d ln ν/d ln V, and a slope is that times the frequency over the bulk modulus, both at zero pressure and 0 K.", "In our tests, two codes' Grüneisen parameters differed by up to 0.15 for lines above 170 cm⁻¹, and mostly by up to 0.4 for those from 90 to 150, and none under 90 was compared. For a line near 90 cm⁻¹ that pressure softens fast, they were −5.9 and −4.4.", "Polar modes are taken at their transverse frequencies.", "The values leave out spin–orbit coupling.", "The remaining notes are on the crystal's structure and ground state.", "The gap in r²SCAN is typically 20 to 30% too narrow, by our tests."], "caution": "The crystal's structure or ground state is in some doubt; see the notes after the results.", "values": {"highest_mode_slope_cm-1_per_GPa": 5.5, "highest_mode_gruneisen_parameter": 0.91, "least_gruneisen_parameter_of_modes_from_50_cm-1": -0.6, "modes": [{"frequency_cm-1": 59, "symmetry": "E2", "allowed_in": "Raman", "gruneisen_parameter": 1.2, "slope_cm-1_per_GPa": 0.6, "kinetic_energy_and_motion": "Sn 74%, O 21%"}, {"frequency_cm-1": 97, "symmetry": "B1", "allowed_in": "neither Raman nor infrared", "gruneisen_parameter": -0.2, "slope_cm-1_per_GPa": -0.2, "kinetic_energy_and_motion": "Sn 73%, O 22%"}, {"frequency_cm-1": 117, "symmetry": "A2", "allowed_in": "neither Raman nor infrared", "gruneisen_parameter": -0.1, "slope_cm-1_per_GPa": -0.1, "kinetic_energy_and_motion": "Sn 90%"}, {"frequency_cm-1": 119, "symmetry": "B2", "allowed_in": "neither Raman nor infrared", "gruneisen_parameter": 0.1, "slope_cm-1_per_GPa": 0.1, "kinetic_energy_and_motion": "Sn 90%"}, {"frequency_cm-1": 125, "symmetry": "E2", "allowed_in": "Raman", "gruneisen_parameter": -0.4, "slope_cm-1_per_GPa": -0.5, "kinetic_energy_and_motion": "Sn 81%"}, {"frequency_cm-1": 126, "symmetry": "E1", "allowed_in": "Raman and infrared", "gruneisen_parameter": -0.3, "slope_cm-1_per_GPa": -0.4, "kinetic_energy_and_motion": "Sn 86%"}, {"frequency_cm-1": 153, "symmetry": "E2", "allowed_in": "Raman", "gruneisen_parameter": -0.6, "slope_cm-1_per_GPa": -0.9, "kinetic_energy_and_motion": "Ca 48%, O 47%"}, {"frequency_cm-1": 162, "symmetry": "A1", "allowed_in": "Raman and infrared", "gruneisen_parameter": 0.8, "slope_cm-1_per_GPa": 1.2, "kinetic_energy_and_motion": "Ca 73%, O 21%"}, {"frequency_cm-1": 164, "symmetry": "E1", "allowed_in": "Raman and infrared", "gruneisen_parameter": 0.3, "slope_cm-1_per_GPa": 0.4, "kinetic_energy_and_motion": "Ca 44%, Sn 43%"}, {"frequency_cm-1": 181, "symmetry": "E2", "allowed_in": "Raman", "gruneisen_parameter": 0.39, "slope_cm-1_per_GPa": 0.7, "kinetic_energy_and_motion": "Sn 56%, Ca 37%"}, {"frequency_cm-1": 191, "symmetry": "B1", "allowed_in": "neither Raman nor infrared", "gruneisen_parameter": 2.15, "slope_cm-1_per_GPa": 3.8, "kinetic_energy_and_motion": "Ca 90%"}, {"frequency_cm-1": 197, "symmetry": "E1", "allowed_in": "Raman and infrared", "gruneisen_parameter": 0.32, "slope_cm-1_per_GPa": 0.6, "kinetic_energy_and_motion": "O 60%, Ca 28%"}, {"frequency_cm-1": 237, "symmetry": "E2", "allowed_in": "Raman", "gruneisen_parameter": 0.53, "slope_cm-1_per_GPa": 1.1, "kinetic_energy_and_motion": "O 61%, Ca 28%"}, {"frequency_cm-1": 253, "symmetry": "E1", "allowed_in": "Raman and infrared", "gruneisen_parameter": 1.3, "slope_cm-1_per_GPa": 3.0, "kinetic_energy_and_motion": "Ca 52%, O 25%, Sn 23%"}, {"frequency_cm-1": 256, "symmetry": "A1", "allowed_in": "Raman and infrared", "gruneisen_parameter": 2.32, "slope_cm-1_per_GPa": 5.5, "kinetic_energy_and_motion": "Ca 82%"}, {"frequency_cm-1": 269, "symmetry": "B1", "allowed_in": "neither Raman nor infrared", "gruneisen_parameter": 0.72, "slope_cm-1_per_GPa": 1.8, "kinetic_energy_and_motion": "Ca 63%, Sn 19%, O 18%"}, {"frequency_cm-1": 279, "symmetry": "E1", "allowed_in": "Raman and infrared", "gruneisen_parameter": 0.73, "slope_cm-1_per_GPa": 1.9, "kinetic_energy_and_motion": "Sn 34%, O 33%, Ca 33%"}, {"frequency_cm-1": 286, "symmetry": "B1", "allowed_in": "neither Raman nor infrared", "gruneisen_parameter": 1.06, "slope_cm-1_per_GPa": 2.8, "kinetic_energy_and_motion": "O 48%, Sn 28%, Ca 24%"}, {"frequency_cm-1": 295, "symmetry": "E2", "allowed_in": "Raman", "gruneisen_parameter": 1.62, "slope_cm-1_per_GPa": 4.4, "kinetic_energy_and_motion": "Ca 41%, Sn 32%, O 27%"}, {"frequency_cm-1": 299, "symmetry": "A1", "allowed_in": "Raman and infrared", "gruneisen_parameter": 0.58, "slope_cm-1_per_GPa": 1.6, "kinetic_energy_and_motion": "Sn 46%, O 39%, Ca 15%"}, {"frequency_cm-1": 330, "symmetry": "E1", "allowed_in": "Raman and infrared", "gruneisen_parameter": 1.25, "slope_cm-1_per_GPa": 3.8, "kinetic_energy_and_motion": "O 91%; stretches Sn–O"}, {"frequency_cm-1": 344, "symmetry": "E2", "allowed_in": "Raman", "gruneisen_parameter": 1.02, "slope_cm-1_per_GPa": 3.3, "kinetic_energy_and_motion": "O 87%; stretches Sn–O"}, {"frequency_cm-1": 350, "symmetry": "B1", "allowed_in": "neither Raman nor infrared", "gruneisen_parameter": 0.34, "slope_cm-1_per_GPa": 1.1, "kinetic_energy_and_motion": "Sn 51%, O 44%"}, {"frequency_cm-1": 354, "symmetry": "B2", "allowed_in": "neither Raman nor infrared", "gruneisen_parameter": 1.43, "slope_cm-1_per_GPa": 4.7, "kinetic_energy_and_motion": "O 100%; stretches Sn–O"}, {"frequency_cm-1": 357, "symmetry": "A1", "allowed_in": "Raman and infrared", "gruneisen_parameter": 0.63, "slope_cm-1_per_GPa": 2.1, "kinetic_energy_and_motion": "Sn 48%, O 42%"}, {"frequency_cm-1": 361, "symmetry": "A2", "allowed_in": "neither Raman nor infrared", "gruneisen_parameter": 1.47, "slope_cm-1_per_GPa": 4.9, "kinetic_energy_and_motion": "O 100%; stretches Sn–O"}, {"frequency_cm-1": 373, "symmetry": "E2", "allowed_in": "Raman", "gruneisen_parameter": 1.69, "slope_cm-1_per_GPa": 5.8, "kinetic_energy_and_motion": "O 84%"}, {"frequency_cm-1": 374, "symmetry": "E1", "allowed_in": "Raman and infrared", "gruneisen_parameter": 1.56, "slope_cm-1_per_GPa": 5.4, "kinetic_energy_and_motion": "O 82%"}, {"frequency_cm-1": 404, "symmetry": "E1", "allowed_in": "Raman and infrared", "gruneisen_parameter": 0.72, "slope_cm-1_per_GPa": 2.7, "kinetic_energy_and_motion": "O 85%; stretches Sn–O"}, {"frequency_cm-1": 408, "symmetry": "E2", "allowed_in": "Raman", "gruneisen_parameter": 0.69, "slope_cm-1_per_GPa": 2.6, "kinetic_energy_and_motion": "O 81%, Sn 17%; stretches Sn–O"}, {"frequency_cm-1": 430, "symmetry": "A1", "allowed_in": "Raman and infrared", "gruneisen_parameter": 1.15, "slope_cm-1_per_GPa": 4.6, "kinetic_energy_and_motion": "O 90%"}, {"frequency_cm-1": 435, "symmetry": "B1", "allowed_in": "neither Raman nor infrared", "gruneisen_parameter": 1.1, "slope_cm-1_per_GPa": 4.4, "kinetic_energy_and_motion": "O 92%; stretches Sn–O"}, {"frequency_cm-1": 469, "symmetry": "A1", "allowed_in": "Raman and infrared", "gruneisen_parameter": 0.82, "slope_cm-1_per_GPa": 3.6, "kinetic_energy_and_motion": "O 89%"}, {"frequency_cm-1": 483, "symmetry": "E2", "allowed_in": "Raman", "gruneisen_parameter": 1.22, "slope_cm-1_per_GPa": 5.4, "kinetic_energy_and_motion": "O 94%; stretches Sn–O"}, {"frequency_cm-1": 487, "symmetry": "A1", "allowed_in": "Raman and infrared", "gruneisen_parameter": 1.32, "slope_cm-1_per_GPa": 6.0, "kinetic_energy_and_motion": "O 90%; stretches Sn–O"}, {"frequency_cm-1": 491, "symmetry": "A2", "allowed_in": "neither Raman nor infrared", "gruneisen_parameter": 1.18, "slope_cm-1_per_GPa": 5.4, "kinetic_energy_and_motion": "O 90%; stretches Sn–O"}, {"frequency_cm-1": 494, "symmetry": "B2", "allowed_in": "neither Raman nor infrared", "gruneisen_parameter": 1.2, "slope_cm-1_per_GPa": 5.5, "kinetic_energy_and_motion": "O 90%; stretches Sn–O"}, {"frequency_cm-1": 494, "symmetry": "E1", "allowed_in": "Raman and infrared", "gruneisen_parameter": 1.23, "slope_cm-1_per_GPa": 5.7, "kinetic_energy_and_motion": "O 94%; stretches Sn–O"}, {"frequency_cm-1": 515, "symmetry": "B1", "allowed_in": "neither Raman nor infrared", "gruneisen_parameter": 1.34, "slope_cm-1_per_GPa": 6.4, "kinetic_energy_and_motion": "O 94%"}, {"frequency_cm-1": 521, "symmetry": "E1", "allowed_in": "Raman and infrared", "gruneisen_parameter": 1.09, "slope_cm-1_per_GPa": 5.3, "kinetic_energy_and_motion": "O 93%; stretches Sn–O"}, {"frequency_cm-1": 527, "symmetry": "E2", "allowed_in": "Raman", "gruneisen_parameter": 1.13, "slope_cm-1_per_GPa": 5.5, "kinetic_energy_and_motion": "O 93%; stretches Sn–O"}, {"frequency_cm-1": 531, "symmetry": "B1", "allowed_in": "neither Raman nor infrared", "gruneisen_parameter": 0.93, "slope_cm-1_per_GPa": 4.5, "kinetic_energy_and_motion": "O 91%; stretches Sn–O"}, {"frequency_cm-1": 549, "symmetry": "E2", "allowed_in": "Raman", "gruneisen_parameter": 1.13, "slope_cm-1_per_GPa": 5.8, "kinetic_energy_and_motion": "O 92%; stretches Sn–O"}, {"frequency_cm-1": 550, "symmetry": "E1", "allowed_in": "Raman and infrared", "gruneisen_parameter": 1.17, "slope_cm-1_per_GPa": 6.0, "kinetic_energy_and_motion": "O 92%; stretches Sn–O"}, {"frequency_cm-1": 593, "symmetry": "E2", "allowed_in": "Raman", "gruneisen_parameter": 0.85, "slope_cm-1_per_GPa": 4.7, "kinetic_energy_and_motion": "O 99%; stretches Sn–O"}, {"frequency_cm-1": 594, "symmetry": "E1", "allowed_in": "Raman and infrared", "gruneisen_parameter": 0.85, "slope_cm-1_per_GPa": 4.7, "kinetic_energy_and_motion": "O 99%; stretches Sn–O"}, {"frequency_cm-1": 613, "symmetry": "A1", "allowed_in": "Raman and infrared", "gruneisen_parameter": 0.99, "slope_cm-1_per_GPa": 5.6, "kinetic_energy_and_motion": "O 98%; stretches Sn–O"}, {"frequency_cm-1": 632, "symmetry": "A1", "allowed_in": "Raman and infrared", "gruneisen_parameter": 0.96, "slope_cm-1_per_GPa": 5.6, "kinetic_energy_and_motion": "O 100%"}, {"frequency_cm-1": 642, "symmetry": "B1", "allowed_in": "neither Raman nor infrared", "gruneisen_parameter": 0.95, "slope_cm-1_per_GPa": 5.7, "kinetic_energy_and_motion": "O 96%"}, {"frequency_cm-1": 652, "symmetry": "B1", "allowed_in": "neither Raman nor infrared", "gruneisen_parameter": 0.91, "slope_cm-1_per_GPa": 5.5, "kinetic_energy_and_motion": "O 90%; stretches Sn–O"}], "bulk_modulus_GPa": 108, "percent_change_of_axes_for_1_percent_of_volume": {"a": 0.17, "c": 0.65}}, "structure": {"cell": {"a": 6.391, "c": 10.432}, "sites": [["Ca", "2b", "1/3", "2/3", 0], ["Ca", "2b", "1/3", "2/3", 0.3845], ["Sn", "6c", 0.1643, 0.8357, 0.6693], ["O", "2a", 0, 0, 0.065], ["O", "2b", "1/3", "2/3", 0.7772], ["O", "6c", 0.161, 0.839, 0.2626], ["O", "6c", 0.4765, 0.5235, 0.5597]], "relaxed_in": "r²SCAN", "starting_structure": "a calculated one from the Alexandria database"}, "ground_state": {"method": "r²SCAN", "program": "dft", "energy_above_hull_meV_per_atom": 81, "magnetic_order": "none"}, "notes_on_the_results": {"notes": ["A separate calculation of its harmonic spectrum, by frozen waves, found no imaginary mode at its own wavevectors.", "The remaining notes are on the crystal's structure and ground state.", "Another structure of this formula, one from the Materials Project in space group C2/m, lies 65 meV per atom below the crystal."]}, "run_times": {"this_property": ["r²SCAN relaxation in a fixed cell, 5 runs (26 atoms, 144 k-points): from 17 s (2 steps) to 34 s (4 steps) on 16 vCPUs (AMD EPYC), summing to 2.0 min.", "r²SCAN DFPT Γ-point phonons with their ground state, 3 runs (26 atoms, 75 k-points): 78 s to 2.8 min each on 16 vCPUs, summing to 5.8 min.", "Together these used 2.1 vCPU-hours."]}}